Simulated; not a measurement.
{"formula": "Pd2SnAs", "space_group": "P2_1/c", "property": "orbital make-up of the electronic states", "method": {"name": "r²SCAN, with Löwdin's projections of the states", "program": "our DFT code", "known_error": "In our tests on 61 crystals, our DFT code and VASP agreed within 0.05 eV on a centre and 1 point on a share nine times in ten, but another choice of orbitals often changes a share by 10 to 60% of itself, and typically moves a centre by 0.1 eV, or by 0.3 for an early metal's d and 0.7 for a metal's p."}, "notes": ["Our DFT code projects the states on free atoms' orbitals, made orthogonal by Löwdin's method, and our own script averages over energy, so counts and shares are approximate.", "A shell's centre is the mean energy of the middle 80% of its filled states, over all its element's atoms, and its marks are the means around their 10% and 90% points. Its count includes its share of the bonds, so a formally empty shell has one too.", "Energies are from the Fermi level, and states are counted down to −12 eV, or −17 for Sn 5s, Sn 5p, As 4s and As 4p. A shell may have gaps between its marks, so its centre is a mean and needn't be a level. Weight in a distant band can pull a mark far out, and the centre too.", "Densities of states are of both spins, and are converged to about 5%, except beside narrow peaks and in dips. Those at the Fermi level are averaged over about 0.1 eV, so beside a steep edge they take in its tail.", "The rest of the states lies in shells that aren't named, such as most elements' outer s, or in no orbital, as between the atoms. Most metals' empty p shells aren't projected on, so their neighbours' counts and shares take in part of that weight.", "These states are calculated without spin–orbit coupling, which would split Sn 5p."], "structure": {"cell": {"a": 7.801, "b": 6.584, "c": 5.732, "beta": 89.99}, "sites": [["Pd", "4e", 0.1087, 0.204, 0.4954], ["Pd", "4e", 0.3508, 0.7206, 0.0108], ["Sn", "4e", 0.3793, 0.0992, 0.2161], ["As", "4e", 0.1232, 0.571, 0.2971]], "relaxed_in": "r²SCAN", "starting_structure": "a calculated one from the Alexandria database"}, "values": {"filled_shells": {"Pd 4d": {"electrons_per_atom": 9.2, "centre_eV": -3.71, "lower_mark_eV": -5.5, "upper_mark_eV": -2.0}, "Sn 5s": {"electrons_per_atom": 1.5, "centre_eV": -7.68, "lower_mark_eV": -9.6, "upper_mark_eV": -2.1}, "Sn 5p": {"electrons_per_atom": 2.5, "centre_eV": -3.59, "lower_mark_eV": -7.0, "upper_mark_eV": -0.7}, "As 4s": {"electrons_per_atom": 1.7, "centre_eV": -11.41, "lower_mark_eV": -12.8, "upper_mark_eV": -3.8}, "As 4p": {"electrons_per_atom": 3.4, "centre_eV": -4.05, "lower_mark_eV": -6.3, "upper_mark_eV": -0.8}}, "states_at_the_fermi_level_per_eV_per_atom": 0.39, "mean_states_per_eV_per_atom_in_ranges_from_the_fermi_level": {"−1.5 to 0 eV": 0.42, "−0.3 to 0 eV": 0.39, "0 to 0.3 eV": 0.39, "0 to 1.5 eV": 0.4}, "shares_at_the_fermi_level_percent": {"Pd 4d": 32, "As 4p": 30, "Sn 5p": 22, "Sn 5s": 6, "As 4s": 5, "the rest": 6}, "states_at_the_fermi_level_per_eV_per_atom_of_its_element": {"Pd 4d": 0.25, "Sn 5s": 0.095, "Sn 5p": 0.34, "As 4s": 0.075, "As 4p": 0.47}}, "ground_state": {"method": "r²SCAN", "program": "our DFT code", "energy_above_hull_meV_per_atom": 47, "magnetic_order": "none"}, "notes_on_the_results": {"notes": ["Within 1.5 eV of the Fermi level the density of states, per eV and atom and averaged over about 0.1 eV, is highest (0.53) at −0.75 eV. Within 1.5 eV of the Fermi level it is lowest (0.35) at +0.25 eV."]}, "run_times": {"this_property": ["Our DFT code, r²SCAN single point with density of states (16 atoms, 180 k-points, 1,080-point k-mesh for the density of states): 65 s on 16 vCPUs (AMD EPYC)."]}}